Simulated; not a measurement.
{"formula": "Rb2NaNiBr6", "space_group": "R-3m", "property": "band gap", "method": {"name": "HSE06, without phonons or spin–orbit coupling", "program": "dft", "known_error": "In our tests HSE06 left no gap in two magnets that are measured to have one of about 1 eV or more."}, "notes": ["The calculation keeps the crystal's symmetry, so it could miss a gap that needs orbitals or charges to order, or atoms to pair.", "The remaining notes are on the crystal's structure and ground state.", "r²SCAN+U+rVV10 can choose the wrong magnetic order, or give one to a crystal that really has none."], "caution": "The crystal's structure or ground state is in some doubt; see the notes after the results.", "structure": {"cell": {"a": 7.357, "c": 19.123}, "sites": [["Rb", "6c", 0, 0, 0.2499], ["Na", "3a", 0, 0, 0], ["Ni", "3b", 0, 0, 0.5], ["Br", "18h", 0.1592, 0.8408, 0.577]], "relaxed_in": "r²SCAN+U+rVV10 (U = 2.4 eV on Ni)", "starting_structure": "a calculated one from the Alexandria database"}, "values": {"band_gap_eV": 0.0, "sizes_of_the_largest_moments_within_atomic_spheres_μB": {"Ni": 1.49}}, "ground_state": {"method": "r²SCAN+U+rVV10", "program": "dft", "energy_above_hull_meV_per_atom": 91, "band_gap_eV": 0.0, "magnetic_order": "antiferromagnetic"}, "notes_on_the_results": {"notes": ["The remaining notes are on the crystal's structure and ground state.", "The crystal's relaxation began in space group Fm-3m with 10 atoms in the primitive cell, and didn't keep that symmetry.", "Against the structure on which the magnetic orders were first compared, the lowest one's relaxation strains the crystal by up to 4.0%.", "The crystal comes out as a metal with its U, which suits insulators: a U favours moments, and an order of charges or orbitals that would open a gap can be missed."]}, "run_times": {"this_property": ["HSE06 single point with band energies, 2 runs (20 atoms, 32 k-points, bands at 2 k-points, spin-polarised): 86 s to 2.0 min each on 32 vCPUs (Intel Xeon).", "PBEsol+U single point, 2 runs (20 atoms, 4 k-points, spin-polarised): 12 s each on 4 vCPUs (Intel Xeon).", "PBEsol+U search for the lowest filling of the orbitals (20 atoms, 4 k-points, spin-polarised, light settings): 16 s on 4 vCPUs (Intel Xeon).", "Together these used 1.9 vCPU-hours."]}}